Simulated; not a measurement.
{"formula": "Ta6FeSn2", "space_group": "P-62m", "property": "electric field gradients and quadrupole couplings", "method": {"name": "r²SCAN", "program": "dft", "known_error": "In our tests on 74 crystals, none a known magnet or with a U, 83 quadrupole couplings lay typically 10% from the measured ones, but small ones can be far off, and in four salts with nearly degenerate d orbitals Fe's Mössbauer splittings were mostly 1.6 to 3 times too large."}, "notes": ["The gradients are for atoms at rest. Vzz is the tensor's principal value of largest size. A coupling is the size of eQVzz/h, for the isotope's tabulated quadrupole moment Q (Stone, IAEA, INDC(NDS)-0833, 2021). A site's number counts its element's sites in the structure's order.", "Spin–orbit coupling is left out, which can move the gradients at and beside Ta and Sn. In our tests it moved some heavy elements' by next to nothing, and Bi's in Bi₂Se₃ by over half.", "The remaining notes are on the crystal's structure and ground state.", "r²SCAN puts the magnetic metals Cr, Fe and Co too low in energy beside many of their compounds, so one that has been made can seem unstable, most of all where that element is among its competing phases. r²SCAN puts grey tin, the reference for Sn, about 0.1 eV per atom too far below white tin, the metal (against the real difference in Mehl et al., arXiv:2010.07168). So a metal's formation energy can be about 0.1 eV too high for each Sn atom, as our fit to measured intermetallics also finds, with a wide scatter. That changes its energy above the hull only where elemental Sn is a competing phase.", "r²SCAN can give a metal moments that are too large, or that the real one lacks, and can choose the wrong order."], "caution": "Some of these results are doubtful; see the notes after them.", "structure": {"cell": {"a": 7.435, "c": 3.371}, "sites": [["Ta", "3f", 0.3871, 0, 0], ["Ta", "3g", 0.7564, 0, 0.5], ["Fe", "1a", 0, 0, 0], ["Sn", "2d", "1/3", "2/3", 0.5]], "relaxed_in": "r²SCAN", "starting_structure": "a calculated one from the Alexandria database"}, "values": {"sites": {"Ta1": {"Vzz_1e21_V_per_m2": 22.9, "asymmetry": 0.17, "Vzz_axis": "at right angles to c", "isotope": "181Ta", "quadrupole_coupling_size_MHz": 1754, "highest_NQR_line_MHz": 375}, "Ta2": {"Vzz_1e21_V_per_m2": -6.35, "asymmetry": 0.12, "Vzz_axis": "along c", "isotope": "181Ta", "quadrupole_coupling_size_MHz": 487, "highest_NQR_line_MHz": 104}, "Fe": {"Vzz_1e21_V_per_m2": 2.71, "asymmetry": 0.0}, "Sn": {"Vzz_1e21_V_per_m2": 8.93, "asymmetry": 0.0}}}, "ground_state": {"method": "r²SCAN", "program": "dft", "energy_above_hull_meV_per_atom": 98, "magnetic_order": "antiferromagnetic"}, "notes_on_the_results": {"notes": ["By Löwdin's projections, Ta1's d orbitals hold 4.17 electrons, and dxy + dx²−y² − (dxz + dyz)/2 − dz² is +0.15, with z along the axis of Vzz; Ta2's d orbitals hold 4.09 electrons, and dxy + dx²−y² − (dxz + dyz)/2 − dz² is −0.05, with z along the axis of Vzz. These counts move charge from anions to cations, so they compare only between sites with like neighbours, and to about 0.03 electron. A positive imbalance makes Vzz more positive, but uneven p orbitals, which aren't counted, often outweigh it.", "At Fe and Sn, a coarser mesh of k-points may change the gradient by up to a quarter, or by 0.04 × 10²¹ V/m² where it is small.", "The gradients are those of the magnetic state, whose order, uneven filling of the orbitals or slight distortion can give a site a gradient or an asymmetry that the structure's symmetry forbids. Where it makes a site's atoms differ, the largest is given. Vzz runs from −6.35 to −5.55 at Ta2. An NQR line leaves out the hyperfine field of that order, which would split it."]}, "run_times": {"this_property": ["r²SCAN single point with electric field gradients, 2 runs (36 atoms, spin-polarised): 86 s (108 k-points) and 2.9 min (196 k-points) on 16 vCPUs (AMD EPYC).", "r²SCAN single point (36 atoms, 256 k-points, spin-polarised): 7.1 min on 16 vCPUs (AMD EPYC).", "Together these used 3.0 vCPU-hours."]}}